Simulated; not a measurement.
{"formula": "Ag2Mn3S6", "space_group": "C2/m", "property": "electric field gradients and quadrupole couplings", "method": {"name": "r²SCAN", "program": "dft", "known_error": "In our tests on 74 crystals, none a known magnet or with a U, 83 quadrupole couplings lay typically 10% from the measured ones, but small ones can be far off, and in four salts with nearly degenerate d orbitals Fe's Mössbauer splittings were mostly 1.6 to 3 times too large."}, "notes": ["The gradients are for atoms at rest. Vzz is the tensor's principal value of largest size. A coupling is the size of eQVzz/h, for the isotope's tabulated quadrupole moment Q (Stone, IAEA, INDC(NDS)-0833, 2021). A site's number counts its element's sites in the structure's order.", "The gradients are those of the magnetic state, whose order, uneven filling of the orbitals or slight distortion can give a site a gradient or an asymmetry that the structure's symmetry forbids. Where it makes a site's atoms differ, the largest is given. An NQR line leaves out the hyperfine field of that order, which would split it.", "The remaining notes are on the crystal's structure and ground state.", "Without a U, r²SCAN can turn an insulating sulfide or selenide with moments into a metal, as r²SCAN did GaV₄S₈ in our tests, though most such metals had no gap in HSE06 either.", "r²SCAN can give a metal moments that are too large, or that the real one lacks, and can choose the wrong order."], "caution": "Some of these results are doubtful; see the notes after them.", "values": {"sites": {"Ag": {"Vzz_1e21_V_per_m2": -8.97, "asymmetry": 0.26}, "Mn1": {"Vzz_1e21_V_per_m2": 0.84, "asymmetry": 0.32, "Vzz_axis": "towards a neighbouring S", "isotope": "55Mn", "quadrupole_coupling_size_MHz": 6.71, "highest_NQR_line_MHz": 1.97}, "Mn2": {"Vzz_1e21_V_per_m2": 1.68, "asymmetry": 0.01, "Vzz_axis": "towards a neighbouring S", "isotope": "55Mn", "quadrupole_coupling_size_MHz": 13.4, "highest_NQR_line_MHz": 4.03}, "S1": {"Vzz_1e21_V_per_m2": 2.35, "asymmetry": 0.2, "isotope": "33S", "quadrupole_coupling_size_MHz": 3.95, "highest_NQR_line_MHz": 1.99}, "S2": {"Vzz_1e21_V_per_m2": 2.61, "asymmetry": 0.97, "isotope": "33S", "quadrupole_coupling_size_MHz": 4.39, "highest_NQR_line_MHz": 2.51}}}, "structure": {"cell": {"a": 6.22, "b": 10.388, "c": 6.614, "beta": 104.54}, "sites": [["Ag", "4g", 0, 0.1653, 0], ["Mn", "2c", 0, 0, 0.5], ["Mn", "4h", 0, 0.3322, 0.5], ["S", "4i", 0.2775, 0, 0.3038], ["S", "8j", 0.2048, 0.1673, 0.7162]], "relaxed_in": "r²SCAN", "starting_structure": "a calculated one from the Alexandria database"}, "ground_state": {"method": "r²SCAN", "program": "dft", "energy_above_hull_meV_per_atom": 14, "magnetic_order": "ferromagnetic"}, "notes_on_the_results": {"notes": ["By Löwdin's projections, Mn1's d orbitals hold 5.34 electrons, and dxy + dx²−y² − (dxz + dyz)/2 − dz² is +0.06, with z along the axis of Vzz; Mn2's d orbitals hold 5.33 electrons, and dxy + dx²−y² − (dxz + dyz)/2 − dz² is −0.10, with z along the axis of Vzz. These counts move charge from anions to cations, so they compare only between sites with like neighbours, and to about 0.03 electron. A positive imbalance makes Vzz more positive, but uneven p orbitals, which aren't counted, often outweigh it.", "At Ag, S1 and S2, a coarser mesh of k-points may change the gradient by up to a quarter, or by 0.04 × 10²¹ V/m² where it is small.", "Where the asymmetry is near 1, Vzz's sign and axis say little."]}, "run_times": {"this_property": ["r²SCAN single point with electric field gradients, 2 runs (11 atoms, spin-polarised): 39 s (448 k-points) and 81 s (840 k-points) on 16 vCPUs (AMD EPYC).", "r²SCAN single point (11 atoms, 8×8×8 k-mesh, spin-polarised): 67 s on 16 vCPUs (AMD EPYC).", "Together these used 50 vCPU-minutes."]}}